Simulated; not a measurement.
{"formula": "NbB", "space_group": "Cmcm", "property": "sound speeds, the Debye temperature, and rough estimates of the thermal conductivity", "method": {"name": "Christoffel's equation for sound, starting from the crystal as relaxed in PBE", "program": "dft", "run_in": "PBE", "by_quantity": ["Debye temperature, longitudinal speed of sound, transverse speed of sound: PBE, from the elastic constants"], "in_general": "The elastic constants, from strained cells in the ground state's own method, give the speeds and the Debye temperature. Cahill's model gives the conductivity of a glass, and Slack's formula a rough one for the crystal, with no scattering calculated and the anharmonicity guessed from Poisson's ratio. In our test on 51 measured crystals, with r²SCAN's elastic constants, Slack's was typically off by a factor of 2.6, either way. The ground state's own program gives the stresses. Our own scripts fit the elastic constants to them, and apply the published formulas."}, "values": {"longitudinal_sound_speed_of_a_polycrystal_in_km/s": 8.41, "shear_sound_speed_of_a_polycrystal_in_km/s": 5.17, "Debye_mean_of_the_sound_speeds_in_km/s": 5.69, "highest_sound_speed_in_any_direction_in_km/s": 8.78, "lowest_sound_speed_in_any_direction_in_km/s": 4.74, "acoustic_impedance_of_a_polycrystal_in_MRayl": 63.1, "Debye_temperature_from_the_elastic_constants_in_K": 751, "least_lattice_thermal_conductivity_at_300_K_by_Cahill's_model_in_W/(m_K)": 1.49, "lattice_thermal_conductivity_at_300_K_by_Slack's_formula_in_W/(m_K)": null}, "structure": {"cell": {"a": 3.306, "b": 8.758, "c": 3.17}, "sites": [["Nb", "4c", 0, 0.1452, 0.25], ["B", "4c", 0, 0.4419, 0.25]], "relaxed_in": "PBE", "starting_structure": "a measured one from the Crystallography Open Database"}, "notes_on_the_results": {"notes": ["Sound, from the elastic constants by the DFT code's PBE: in a polycrystal 8.41 km/s lengthwise and 5.17 in shear, from a bulk modulus of 264 GPa, a shear modulus of 200 GPa and a density of 7.51 g/cm³. Its acoustic impedance is 63.1 MRayl.", "The three waves' speeds in km/s are 7.98, 5.68 and 5.29 along a; 8.28, 5.29 and 5.04 along b; 8.39, 5.68 and 5.04 along c. Over all directions they range from 4.74 to 8.78.", "Debye temperature: 751 K, from a mean speed of 5.69 km/s, which is over the single crystal's directions and weights the slowest waves most.", "Cahill's model gives 1.49 W/(m K) at 300 K for the conductivity that its lattice would have as a glass, which is roughly the least that it could have.", "In PBE it is a metal, whose electrons carry and scatter heat, so Slack's estimate is left out."]}, "run_times": {"this_calculation": ["PBE relaxation in a fixed cell for the elastic constants, 6 runs (4 atoms, 11,132 k-points): from 21 s (4 steps) to 55 s (5 steps) on 16 vCPUs, summing to 3.8 min."]}}